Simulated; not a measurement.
{"formula": "YSnSe", "space_group": "I4/mmm", "property": "orbital make-up of the electronic states", "method": {"name": "r²SCAN+rVV10, with Löwdin's projections of the states", "program": "our DFT code", "known_error": "In our tests on 61 crystals, our DFT code and VASP agreed within 0.05 eV on a centre and 1 point on a share nine times in ten, but another choice of orbitals often changes a share by 10 to 60% of itself, and typically moves a centre by 0.1 eV, or by 0.3 for an early metal's d and 0.7 for a metal's p."}, "notes": ["Our DFT code projects the states on free atoms' orbitals, made orthogonal by Löwdin's method, and our own script averages over energy, so counts and shares are approximate.", "A shell's centre is the mean energy of the middle 80% of its filled states, over all its element's atoms, and its marks are the means around their 10% and 90% points. Its count includes its share of the bonds, so a formally empty shell has one too.", "Energies are from the Fermi level, and states are counted down to −17 eV. A shell may have gaps between its marks, so its centre is a mean and needn't be a level. Weight in a distant band can pull a mark far out, and the centre too.", "Densities of states are of both spins, and are converged to about 5%, except beside narrow peaks and in dips. Those at the Fermi level are averaged over about 0.1 eV, so beside a steep edge they take in its tail.", "The rest of the states lies in shells that aren't named, such as most elements' outer s, or in no orbital, as between the atoms. Most metals' empty p shells aren't projected on, so their neighbours' counts and shares take in part of that weight.", "The d shell of Y is wide enough to take in part of the neighbours' states, so its weight in the filled states and at the Fermi level can be too high.", "These states are calculated without spin–orbit coupling, which would split Se 4p and Sn 5p."], "structure": {"cell": {"a": 4.049, "c": 18.355}, "sites": [["Y", "4e", 0, 0, 0.1515], ["Sn", "4c", 0, 0.5, 0], ["Se", "4e", 0, 0, 0.3116]], "relaxed_in": "r²SCAN+rVV10", "starting_structure": "a calculated one from the Alexandria database"}, "values": {"filled_shells": {"Y 4d": {"electrons_per_atom": 1.9, "centre_eV": null, "lower_mark_eV": null, "upper_mark_eV": -0.5}, "Sn 5s": {"electrons_per_atom": 1.4, "centre_eV": -7.3, "lower_mark_eV": -10.3, "upper_mark_eV": -2.8}, "Sn 5p": {"electrons_per_atom": 2.8, "centre_eV": null, "lower_mark_eV": null, "upper_mark_eV": -0.5}, "Se 4p": {"electrons_per_atom": 4.7, "centre_eV": -3.29, "lower_mark_eV": -4.7, "upper_mark_eV": -1.7}}, "states_at_the_fermi_level_per_eV_per_atom": 0.38, "mean_states_per_eV_per_atom_in_ranges_from_the_fermi_level": {"−1.5 to 0 eV": 0.45, "−0.3 to 0 eV": 0.33, "0 to 0.3 eV": 0.4, "0 to 1.5 eV": 0.2}, "shares_at_the_fermi_level_percent": {"Y 4d": 43, "Sn 5p": 42, "Se 4p": 8, "Sn 5s": 4, "the rest": 3}, "states_at_the_fermi_level_per_eV_per_atom_of_its_element": {"Y 4d": 0.49, "Sn 5s": 0.041, "Sn 5p": 0.48, "Se 4p": 0.089}}, "ground_state": {"method": "r²SCAN+rVV10", "program": "our DFT code", "energy_above_hull_meV_per_atom": 40, "magnetic_order": "none"}, "notes_on_the_results": {"notes": ["Part of Y 4d lies far down, among the s bands, which pull its lower mark down to −9.9 eV, and can pull its centre too, which comes out at −3.17 eV, so neither is given as a value.", "Part of Sn 5p lies far down, among the s bands, which pull its lower mark down to −7.9 eV, and can pull its centre too, which comes out at −2.80 eV, so neither is given as a value.", "Within 1.5 eV of the Fermi level the density of states, per eV and atom and averaged over about 0.1 eV, is highest (0.73) at −1.05 eV. It stays above half of that from −1.58 to −0.38 eV, which reaches beyond those 1.5 eV. Within 1.5 eV of the Fermi level it is lowest (0.11) at +0.80 eV."]}, "run_times": {"this_property": ["Our DFT code, r²SCAN+rVV10 single point with density of states (6 atoms, 9×9×9 k-mesh, 17×17×17 k-mesh for the density of states): 40 s on 16 vCPUs (Intel Xeon)."]}}